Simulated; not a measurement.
{"property": "capture of carriers at a defect's level", "host": "α-quartz SiO₂", "formula": "SiO2", "space_group": "P3_221", "defect": "Sn on a site of Si next to an interstitial Cu", "symbol": "Sn_Si–Cu_i", "level": "(0/-1)", "method": "Every value is calculated by DFT, and not measured, in our plane-wave PAW DFT code. Each is under its method's name: the screened hybrid HSE06; DD-r²SCAN, which is r²SCAN with a share of 1/ε∞ = 0.417 of unscreened exact exchange; the middle-range hybrid HISS; or plain r²SCAN, whose gap is too narrow. The cell has 144 sites, on r²SCAN's lattice, with one mean-value k-point and smooth cutoffs centred on 510 eV (HSE06 and HISS) and 540 eV (DD-r²SCAN and r²SCAN). Each charge's start came from a search of many sites, shapes and spins in r²SCAN and HSE06, on an earlier build. HSE06 relaxed those starts. To find two states that a downhill path joins, one charge's structure is then given the other charge and relaxed. Each method relaxed both states at those spins, and followed each along the line through the minima, with closed shells kept unpolarised. Lower electronic states were searched for at both minima's structures, and not at the other points. The points take a looser SCF tolerance than the default, which moved a test's energy by under 0.2 meV. Where the carrier leaves its orbital on the defect, the difference of the two curves is extended as a straight line. Levels have Kumagai and Oba's correction (Phys. Rev. B 89, 195205), and count from that method's own band edges. The ions beyond the cell are added, as a second vibration that a point charge displaces, to the relaxation energies, Huang–Rhys factors, light, barriers and cross-sections. Cross-sections follow Alkauskas, Yan and Van de Walle (Phys. Rev. B 90, 075202), on each method's anharmonic curves. All take HSE06's electron–phonon coupling with the bands within 26 meV of the edge, uncorrected for the cell's charge, and a point charge's Sommerfeld factor at HSE06's harmonic mean mass. That analysis is by our own code. There is no spin–orbit coupling, dispersion term, vibrational entropy or narrowing of the gap by vibrations.", "lab_check": {"result": "This kind missed most of the marks that were set before it was compared with measurements. Only its levels passed. The figures are HSE06's, mostly for Si, Ge and GaN, and no gate oxide or silicon nitride was checked.", "levels": "Passed in HSE06 and DD-r²SCAN, and missed in the other two. 55 of 57 were found, and missed by 0.13 eV on average (10% of the gap), and by up to 0.67. DD-r²SCAN's missed by 0.13, HISS's by 0.18 and r²SCAN's by 0.28. Differences within a host missed by 0.14 eV, which is 90% of their mean size, though those over 0.2 eV had the right sign in 93% of pairs. The only three in oxides (Ga₂O₃ and ZnO) were all about 0.4 eV too shallow (34 to 71% of their depth). HSE06's gaps of GaN and AlN are 8% too narrow, and the other hybrids' 5 to 16% too wide. Oxides' gaps may be further off.", "relaxation_energies": "Missed. 20 were too large by 0.17 eV on average (53% of the measured mean), as an offset and not a factor, and the other hybrids' were larger still. In GaN about 0.07 eV of that comes from how the measured ones are defined. Changes within a host were good to 28%, and those over 0.1 eV had the right sign in 96% of pairs. Ten phonon energies were 37% too low, largely as they leave out the ions beyond the cell.", "light": "Missed. All 16 energies were too low, by 0.45 eV on average (17%; DD-r²SCAN's missed by 12% and HISS's by 11%) and by up to 1.3 in ZnO, though changes over 0.2 eV within a host all had the right sign. Ten widths in GaN were within 11% on average, but their order was unreliable.", "cross_sections": "Missed badly. 30 of 44 got a value. The 16 that release under three times their relaxation energy were off by a median factor of 10, and by up to 10⁵. The other 14 were off by a median factor of about 6,000, and by up to 10¹⁰ or more, nearly all too low, as were all 7 at attractive centres.", "barriers": "Missed. The cross-sections' own had a value for only 11, which missed by 0.02 eV on average, or as much as their size. Of the 16 classical barriers on the curves, 8 were under 0.1 eV, and the rest were 0.12 to 2.3 eV. So a high barrier or a small cross-section here doesn't show that the real capture is slow."}, "known_error": "A random sample, of 69 levels of 25 defects, was repeated in HSE06 in a cell about twice as large, at one k-point. In gaps over 2 eV the levels moved by 0.3% of the gap on average, the relaxation energies by 1.5% of their mean and the barriers by 5% of theirs. In narrower gaps those were 1.3%, 7% and 27%, the last mostly in a few cases. Cross-sections typically moved under twofold, but at worst by over 10⁵ (in Ge). By the later, fuller set of those repeats, about one in nine distances between the minima, and one in seven Huang–Rhys factors, moved by 10% or more. Searching 26 crossings in all coordinates changed their barriers by about 20% of their mean, and lowered 5 by over 0.1 eV. In a small cell, VASP's HSE06 repeated 172 sums of the two relaxation energies to 0.3% of their mean in the wider gaps, and to 0.5% in the narrower. In one more it ended in another electronic state, and was 55% higher. A barrier that rests on an extended curve is rough. Searching 61 defects again, with three times the random moves, found a lower state at 7 of their 183 stable charges (4%).", "definitions": "Q is the mass-weighted distance along the straight line from the higher charge's minimum (x = 0) to the lower's (x = 1). A charge's relaxation energy is its energy at the other's structure above its own minimum. Its phonon energy is from the cell's curvature along Q about that minimum, and its Huang–Rhys factor counts the phonons in its relaxation. A barrier on the curves is the least classical energy at which the two states meet, with the carrier at its band's edge. Tunnelling or a crossing off the line can make a real activation energy far lower, and a repulsive centre's field adds to it. Marcus's is (released − λ)²/4λ, for the mean relaxation energy λ, where the two are within twofold. A capture is inverted if it releases more than the final charge's relaxation energy. Light's energies are vertical ones, between the level and that band's edge. They're given where they lie in the gap and both charges keep the carrier on the defect, and don't show that it glows. A width is at half height, for a Gaussian. It takes one vibration along the line for all those in the cell, and so is narrower than they would give wherever soft and stiff ones both take part. A cross-section is for direct capture by many phonons alone, into one final structure, and is the coefficient over √(3kT/m), with the density-of-states mass. It leaves out capture through excited or hydrogen-like states, other vibrations, Auger capture and light, so a real one can be far larger. The carrier is taken to be in its band, though many oxides trap holes by themselves. A host's atom between the sites, with an empty site beside it, has sometimes just swung aside by about 1 Å, with its bonds whole. A small v is a vacancy.", "notes_with_values_in_HSE06_unless_they_name_another_method": ["Some of these results are doubtful; see the notes after them."], "band_gap_eV": {"HSE06": 7.82, "DD-r²SCAN": 10.58, "HISS": 8.97, "r²SCAN": 6.61}, "level_above_valence_band_eV": {"HSE06": 3.16, "DD-r²SCAN": 4.88, "HISS": 3.78, "r²SCAN": 2.41}, "distance_between_the_minima_u½Å": {"HSE06": 4.48, "DD-r²SCAN": 5.71, "HISS": 4.71, "r²SCAN": 4.19}, "longest_move_of_an_atom_Å": {"HSE06": 0.4, "DD-r²SCAN": 0.52, "HISS": 0.42, "r²SCAN": 0.38}, "part_of_each_relaxation_energy_from_ions_beyond_the_cell_eV": 0.33, "states": [{"charge": 0, "net_spin_μB": 1, "structure_in_HSE06": "One Si lies between the sites, with 4 O at 1.56 to 1.68 Å. One O lies between the sites, with 2 Si at 1.56 to 1.82 Å. One Cu lies between the sites, with 2 O at 1.93 to 1.99 Å and 1 Sn at 2.63 Å. A 4-fold site of Si is empty, 1.23 Å from the Si, 2.78 Å from the O and 2.04 Å from the Cu. A 2-fold site of O is empty, 2.82 Å from the Si, 4.34 Å from the O and 1.78 Å from the Cu. The two empty sites are 1.61 Å apart.", "relaxation_energy_eV": {"HSE06": 0.94, "DD-r²SCAN": 1.05, "HISS": 1.0, "r²SCAN": 0.86}, "phonon_energy_meV": {"HSE06": 17, "DD-r²SCAN": 17, "HISS": 18, "r²SCAN": 17}, "Huang_Rhys_factor": {"HSE06": 38.0, "DD-r²SCAN": 46.0, "HISS": 41.0, "r²SCAN": 33.0}}, {"charge": -1, "net_spin_μB": 0, "structure_in_HSE06": "One Si lies between the sites, with 4 O at 1.57 to 1.66 Å. One O lies between the sites, with 2 Si at 1.57 to 1.79 Å. One Cu lies between the sites, with 3 O at 2.03 to 2.49 Å and 1 Sn at 2.42 Å. One Sn lies 0.48 Å from a 4-fold site of Si, with 3 O at 1.98 to 2.00 Å and 1 Cu at 2.42 Å. A 4-fold site of Si is empty, 1.20 Å from the Si, 2.77 Å from the O and 1.90 Å from the Cu. A 2-fold site of O is empty, 2.79 Å from the Si, 4.34 Å from the O and 1.50 Å from the Cu. The two empty sites are 1.61 Å apart.", "relaxation_energy_eV": {"HSE06": 1.03, "DD-r²SCAN": 1.15, "HISS": 1.09, "r²SCAN": 0.98}, "phonon_energy_meV": {"HSE06": 17, "DD-r²SCAN": 14, "HISS": 17, "r²SCAN": 18}, "Huang_Rhys_factor": {"HSE06": 44.0, "DD-r²SCAN": 62.0, "HISS": 48.0, "r²SCAN": 39.0}}], "electron_capture": {"reaction": "Sn_Si–Cu_i(0) + e⁻ → Sn_Si–Cu_i(-1)", "centre": "neutral", "energy_released_eV": {"HSE06": 4.66, "DD-r²SCAN": 5.71, "HISS": 5.2, "r²SCAN": 4.2}, "barrier_on_the_curves_eV": {"HSE06": "over 2.5", "DD-r²SCAN": "over 2.5", "HISS": "over 2.5", "r²SCAN": "over 2.5"}, "Marcus's_barrier_eV": {"HSE06": "over 2.5", "DD-r²SCAN": "over 2.5", "HISS": "over 2.5", "r²SCAN": "over 2.5"}, "emitted_light_eV": {"HSE06": 3.62, "DD-r²SCAN": 4.55, "HISS": 4.11, "r²SCAN": 3.22}, "its_width_at_0_K_eV": {"HSE06": 0.54, "DD-r²SCAN": 0.54, "HISS": 0.55, "r²SCAN": 0.54}, "absorbed_light_that_frees_the_carrier_eV": {"HSE06": 5.6, "DD-r²SCAN": 6.75, "HISS": 6.2, "r²SCAN": 5.06}, "doubts_on_the_cross_section": "In HSE06 the capture releases over three times its relaxation energy, where one vibration gives far too little, and other routes usually take over.", "direct_multiphonon_cross_section_at_300_K_cm²": {"HSE06": "under 1e-24", "DD-r²SCAN": "under 1e-24", "HISS": "under 1e-24", "r²SCAN": "under 1e-24"}, "in_HSE06": {"coupling_eV_per_u½Å": 0.014, "coupling_taken_at": "Sn_Si–Cu_i(-1)", "Sommerfeld_factor_at_300_K": 1.0}}, "hole_capture": {"reaction": "Sn_Si–Cu_i(-1) + h⁺ → Sn_Si–Cu_i(0)", "centre": "attractive", "energy_released_eV": {"HSE06": 3.16, "DD-r²SCAN": 4.88, "HISS": 3.78, "r²SCAN": 2.41}, "barrier_rests_on_an_extended_curve_in": "HSE06, DD-r²SCAN and HISS", "barrier_on_the_curves_eV": {"DD-r²SCAN": "over 2.5", "HISS": "over 2.5"}, "Marcus's_barrier_eV": {"HSE06": 1.19, "DD-r²SCAN": "over 2.5", "HISS": 1.79, "r²SCAN": 0.6}, "emitted_light_eV": {"HSE06": 2.22, "DD-r²SCAN": 3.83, "HISS": 2.78, "r²SCAN": 1.55}, "its_width_at_0_K_eV": {"HSE06": 0.52, "DD-r²SCAN": 0.51, "HISS": 0.53, "r²SCAN": 0.51}, "absorbed_light_that_frees_the_carrier_eV": {"HSE06": 4.2, "DD-r²SCAN": 6.03, "HISS": 4.87, "r²SCAN": 3.39}, "doubts_on_the_cross_section": "In HSE06 the capture releases over three times its relaxation energy, where one vibration gives far too little, and other routes usually take over. With the coupling at Sn_Si–Cu_i(-1) instead, HSE06 gives 5.1e-24 cm². An attractive centre often captures much faster through its hydrogen-like states.", "direct_multiphonon_cross_section_at_300_K_cm²": {"HSE06": 5.7e-22, "DD-r²SCAN": "under 1e-24", "HISS": "under 1e-24", "r²SCAN": 3.1e-18}, "in_HSE06": {"coupling_eV_per_u½Å": 0.013, "coupling_taken_at": "Sn_Si–Cu_i(0)", "Sommerfeld_factor_at_300_K": 63.0, "coefficient_at_300_K_cm³_per_s": 3.3e-15, "cross_section_cm²": {"150 K": 2.7e-22, "450 K": 1.9e-21}, "its_activation_energy_near_300_K_eV": 0.05}}, "agreement_between_methods": {"the_level_lies": {"in the gap's lower half": "HSE06, DD-r²SCAN, HISS and r²SCAN"}, "the_lower_barrier_on_the_curves_is": {"the hole's": "HSE06 and r²SCAN", "neither, within 0.05 eV or both too high": "DD-r²SCAN and HISS"}, "the_electron's_capture_is": {"inverted": "HSE06, DD-r²SCAN, HISS and r²SCAN"}, "the_hole's_capture_is": {"inverted": "HSE06, DD-r²SCAN, HISS and r²SCAN"}, "range_of_λ_among_the_hybrids_as_percent_of_its_mean": 11}, "atoms_in_HSE06": {"orbital_that_takes_the_carrier": "By Löwdin's projections at x = 0.5 and one k-point, which can make like atoms differ, it has 42% on Cu1 (mostly d), 31% on Sn1 (mostly s), 6% on O6 (mostly p) and 6% on O7 (mostly p), and 0% on the half of the atoms that is furthest from the defect.", "bonds_and_near_distances_that_change_most_Å_from_0_to_-1": ["O8–Cu1 1.993 → 2.315", "Cu1–Sn1 2.630 → 2.422", "O4–Cu1 1.925 → 2.031", "O6–Sn1 1.953 → 1.996", "O7–Sn1 1.955 → 1.992", "Si3–O8 1.671 → 1.635"], "columns": "atom | place at x = 0, in Å from the defect's middle | move to x = 1, in Å | moments at x = 0 and 1, in μB | Bader charges likewise", "nearest_atoms": ["O1 | 1.97 -1.55 -1.58 | -0.02 -0.04 0.01 | 0.00 0.00 | -1.65 -1.66", "Cu1 | -1.75 -0.03 -0.29 | 0.10 0.01 0.39 | 0.46 0.00 | 0.80 0.45", "Sn1 | -0.87 1.62 1.55 | -0.01 0.09 0.05 | 0.25 0.00 | 1.93 1.70", "Si1 | 1.09 -0.81 -0.54 | -0.07 -0.02 -0.03 | 0.01 0.00 | 3.32 3.33", "O2 | 0.97 0.77 -0.85 | 0.01 -0.04 -0.09 | 0.01 0.00 | -1.68 -1.69", "O3 | 1.37 -0.93 1.04 | -0.01 -0.01 -0.04 | 0.00 0.00 | -1.67 -1.68", "O4 | -0.47 -1.40 -0.75 | -0.03 -0.05 -0.03 | 0.03 0.00 | -1.61 -1.65", "Si2 | 1.79 -2.21 -3.28 | -0.01 0.01 0.02 | 0.00 0.00 | 3.35 3.35", "O5 | 0.89 2.10 2.25 | 0.01 0.12 0.05 | 0.04 0.00 | -1.49 -1.53", "O6 | -1.41 3.43 1.06 | 0.05 0.17 0.10 | 0.06 0.00 | -1.50 -1.54", "O7 | -1.77 1.44 3.28 | 0.05 0.21 0.13 | 0.06 0.00 | -1.49 -1.54", "O8 | -3.56 0.53 -0.89 | -0.06 -0.10 -0.14 | 0.04 0.00 | -1.62 -1.67", "Si3 | -4.69 -0.16 0.14 | 0.03 -0.03 -0.06 | 0.00 0.00 | 3.34 3.35"]}, "curves_in_HSE06": {"columns": "x | Q in u½Å | the cell's energy in eV above its own minimum, of Sn_Si–Cu_i(0) | of Sn_Si–Cu_i(-1). Brackets mark a point that the curve leaves out, as one charge's electrons are changing their state there or before it, and a dash one that wasn't obtained.", "points": ["-1.76 | -7.87 | 2.575 | 5.259", "-1.29 | -5.79 | 1.397 | 3.671", "-0.87 | -3.89 | 0.615 | 2.443", "-0.46 | -2.04 | 0.161 | 1.484", "0.00 | 0.00 | 0.000 | 0.702", "0.25 | 1.12 | 0.043 | 0.395", "0.50 | 2.24 | 0.165 | 0.176", "0.75 | 3.36 | 0.357 | 0.044", "1.00 | 4.48 | 0.612 | 0.000", "1.45 | 6.48 | 1.225 | 0.139", "1.93 | 8.64 | 2.086 | 0.598", "2.42 | 10.86 | (3.137) | 1.396", "2.95 | 13.22 | – | 2.596"]}, "host_crystal": {"primitive_cell_Å": ["4.9192 0.0000 0.0000", "-2.4596 4.2602 0.0000", "0.0000 0.0000 5.4160"], "supercell_matrix": [[-2, 1, 0], [-2, -3, 0], [2, 1, 2]], "nearest_image_Å": 13, "means_over_directions_in_r²SCAN": {"optical_permittivity": 2.4, "static_permittivity": 4.5, "mean_longitudinal_optical_phonon_meV": 124}, "masses_of_one_band_and_valley_in_HSE06": {"electron": {"density_of_states": 0.49, "harmonic_mean": 0.49}, "hole": {"density_of_states": 4.2, "harmonic_mean": 3.0}}}, "notes_on_the_results": {"notes_with_values_in_HSE06_unless_they_name_another_method": ["This Sn_Si–Cu_i(0) lies 1.12 eV above the lowest that was found at that charge, and so is metastable. The level between the two charges' lowest states is at 4.29 eV from the valence band's edge.", "Sn_Si–Cu_i(0) is never the lowest charge (a negative U), by at least 0.26 eV: +1 and -1 are equal at 4.55 eV from the valence band's edge.", "A level that involves a strongly relaxed state can depend on the cell. "]}, "run_times": ["HSE06 relaxation and search for lower electronic states in our DFT code, 4 runs (145 atoms): 27 to 38 s each on one H100.", "HSE06 in our DFT code: both charges' relaxations, the points of both curves, and the searches for lower electronic states (145 atoms): 144 s on one H100.", "HSE06 relaxation of the perfect supercell, and band edges in the primitive cell, in our DFT code (144 atoms): 15 s on one H200.", "HSE06 electron–phonon couplings with the band edges in our DFT code (145 atoms): 120 s on one H100.", "DD-r²SCAN in our DFT code: both charges' relaxations, the points of both curves, and the searches for lower electronic states (145 atoms): 318 s on one H100.", "DD-r²SCAN relaxation of the perfect supercell, and band edges in the primitive cell, in our DFT code (144 atoms): 14 s on one H200.", "HISS in our DFT code: both charges' relaxations, the points of both curves, and the searches for lower electronic states (145 atoms): 190 s on one H100.", "HISS relaxation of the perfect supercell, and band edges in the primitive cell, in our DFT code (144 atoms): 24 s on one H200.", "r²SCAN in our DFT code: both charges' relaxations, the points of both curves, and the searches for lower electronic states (145 atoms): 597 s on 32 vCPUs (AMD EPYC 9755).", "r²SCAN relaxation of the perfect supercell, and band edges in the primitive cell, in our DFT code (144 atoms): 10 s on 32 vCPUs (AMD EPYC)."]}